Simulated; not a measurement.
{"formula": "Rb3CuCl5", "space_group": "Ibam", "property": "effective masses", "method": {"name": "r²SCAN+rVV10 without spin–orbit coupling or phonons, as the bare bands' conductivity masses, averaged over each edge's carriers at 300 K", "program": "The DFT code and BoltzTraP2 26.3.1"}, "notes": ["A carrier's mass is the harmonic mean over directions.", "The distance to the next band is the least at one k-point, among the states within 0.1 eV of the edge.", "A density-of-states mass is that of one band with both spins which would hold as many carriers.", "The moments are held in their order, which a real crystal may have lost at 300 K. Another order, even of nearly the same energy, can halve or double a heavy mass.", "Values are capped at 50 mₑ. A heavier mass is only rough, and the interpolation's noise can make it far too light.", "Coordinates of k are in the reciprocal axes of the conventional cell.", "The remaining notes are on the crystal's structure and ground state.", "Without a U, the gap in r²SCAN+rVV10 of a compound with moments on an open d shell can be several times too narrow.", "r²SCAN+rVV10 can choose the wrong magnetic order, or give one to a crystal that really has none."], "caution": "Some of these results are doubtful; see the notes after them.", "values": {"electron_mass_mₑ": "over 50", "electron_masses_by_direction_mₑ": {"along c": 35, "along a": 39, "along b": "over 50"}, "electron_density_of_states_mass_mₑ": 14, "effective_density_of_conduction_states_at_300_K_per_cm3": 1.3e+21, "conduction_bottom_at": "near k = (0.5, 0, 0)", "distance_to_the_next_conduction_band_of_its_spin_eV": 0.0, "distance_to_the_conduction_bottom_of_the_other_spin_eV": 4.29, "hole_mass_mₑ": 4.4, "hole_masses_by_direction_mₑ": {"along b": 2.7, "along c": 3.5, "along a": 34}, "hole_density_of_states_mass_mₑ": 3.3, "effective_density_of_valence_states_at_300_K_per_cm3": 1.5e+20, "valence_top_at": "Γ", "distance_to_the_next_valence_band_of_its_spin_eV": 0.0, "distance_to_the_valence_top_of_the_other_spin_eV": 0.15}, "structure": {"cell": {"a": 8.484, "b": 8.733, "c": 14.273}, "sites": [["Rb", "4a", 0, 0, 0.25], ["Rb", "8j", 0.1649, 0.3407, 0], ["Cu", "4b", 0.5, 0, 0.25], ["Cl", "4c", 0, 0, 0], ["Cl", "16k", 0.1254, 0.3432, 0.3484]], "relaxed_in": "r²SCAN+rVV10", "starting_structure": "a calculated one from the Alexandria database"}, "ground_state": {"method": "r²SCAN+rVV10", "program": "dft", "energy_above_hull_meV_per_atom": 23, "magnetic_order": "ferromagnetic", "kind_of_order_is_decided_in_this_method": false}, "notes_on_the_results": {"notes": ["Electrons, whose edge lies at a point near k = (0.5, 0, 0): 35.0 mₑ along c, 39.3 along a and 350 along b, with a harmonic mean of 53. Their density-of-states mass, that of one band with both spins which would hold as many carriers as all their valleys do, is 13.8 mₑ. At the edge's own wavevector, the next band of its spin lies 0.05 eV higher. Among the states within 0.1 eV of the edge, that vertical distance falls to zero. The other spin's edge lies about 4.29 eV higher.", "The gap of these bands, 0.66 eV, is well under HSE06's, 2.27, but HSE06 can overstate the gaps of such compounds, so either may be the nearer.", "The remaining notes are on the crystal's structure and ground state.", "The crystal's relaxation began in space group I4/mcm with 18 atoms in the primitive cell, and didn't keep that symmetry.", "The magnetic order is undecided, since the lowest states are too close to rank with confidence.", "The gap depends on the order: in r²SCAN+rVV10 and on the same k-points, another state, with opposed spins and no net moment, has a gap that is 0.06 eV wider."], "on_the_method": {"known_error": "We have no test on magnets or on bands as narrow as its electrons' and holes', whose masses depend strongly on the functional, and whose real carriers often hop as small polarons."}}, "run_times": {"this_property": ["r²SCAN+rVV10 single point with band energies, 7 runs (18 atoms, 72 k-points, spin-polarised): from 15 s (bands at 1 k-point) to 54 s (bands at 320 k-points) on 16 vCPUs, summing to 3.6 min.", "BoltzTraP2, band interpolation and Boltzmann transport (18 atoms, 16 bands, 432 irreducible k-points): 13 s on 4 vCPUs (Intel Xeon).", "Together these used 59 vCPU-minutes."]}}